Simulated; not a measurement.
{"formula": "Sc6TeO12", "space_group": "R-3", "property": "quasiparticle band gap", "method": {"name": "G₀W₀ from r²SCAN, without phonons or spin–orbit coupling, but for the values that name the coupling", "program": "dft", "known_error": "In our tests on 25 oxides such as SnO₂, CaO and LaAlO₃, G₀W₀ from r²SCAN missed 12 measured band gaps by 0.4 eV on average, either way, and lay 0.3 above 13 edges of absorption."}, "notes": ["For the gap with spin–orbit coupling, each band edge is moved as the coupling moves it in r²SCAN.", "Excitons absorb light below this gap: by some tens of meV in a covalent semiconductor, by up to several tenths of an eV in an oxide, and by 1 to 4 eV where molecular ions or separate groups, such as NO₂⁻ or VO₄³⁻, hold them.", "The DFT code gives the quasiparticle levels, and our own scripts extrapolate them in plane waves and k-points and interpolate them onto a denser mesh of k-points.", "Coordinates of k are in the reciprocal axes of the conventional cell."], "caution": "Some of these results are doubtful; see the notes after them.", "structure": {"cell": {"a": 9.253, "c": 8.734}, "sites": [["Sc", "18f", 0.0342, 0.2491, 0.64], ["Te", "3a", 0, 0, 0], ["O", "18f", 0.0252, 0.2182, 0.3959], ["O", "18f", 0.0286, 0.1881, 0.8821]], "relaxed_in": "r²SCAN", "starting_structure": "a calculated one from the Materials Cloud three-dimensional crystals database, as copied in the data set Massive Atomic Diversity"}, "values": {"band_gap_eV": 5.99, "gap_type": "direct, or nearly so", "valence_top_at": "Γ", "conduction_bottom_at": "Γ", "least_direct_gap_eV": 5.99, "numerical_error_eV": 0.06, "quasiparticle_weight_at_valence_top": 0.77, "quasiparticle_weight_at_conduction_bottom": 0.81, "gap_between_the_same_states_in_r²SCAN_eV": 4.31, "gap_between_the_same_states_with_bare_exchange_eV": 14.3, "band_gap_with_spin_orbit_eV": 5.99, "least_direct_gap_with_spin_orbit_eV": 5.99}, "ground_state": {"method": "r²SCAN", "program": "dft", "energy_above_hull_meV_per_atom": 0, "band_gap_eV": 4.31, "band_gap_with_spin_orbit_eV": 4.31, "magnetic_order": "none"}, "notes_on_the_results": {"notes": ["Other k-points, in another valley or along a flat band, lie so near an edge in energy that whether the gap is direct is too close to tell. Taken at face value, the valence band is 0.04 eV lower at a point near k = (0.2, 0.2, 0) than at Γ.", "On 32 k-points, with the screening and the empty bands cut off at 100 eV, G₀W₀'s gap is an unconverged 5.87 eV. Extrapolating the mesh, from 16 and 32 points, changes that by −0.01 eV. Extrapolating the basis, by runs with harder PAW files and cutoffs of up to 260 eV on a coarser mesh, and by a remainder that is fitted to higher cutoffs in small cells, changes it by +0.13 eV. The numerical error is about ±0.06 eV, mostly from the basis.", "Spin–orbit coupling changes r²SCAN's gap by under 0.02 eV."]}, "run_times": {"this_property": ["G₀W₀@r²SCAN quasiparticle energies with their ground state, 4 runs (19 atoms): from 10 s (4 k-points, 567 bands, 100 eV screening cutoff) to 43 s (4 k-points, 1,116 bands, 165 eV screening cutoff) on 4 vCPUs (AMD EPYC), summing to 1.9 min.", "G₀W₀@r²SCAN quasiparticle energies with their ground state, 2 runs (19 atoms): 36 s (32 k-points, 567 bands, 100 eV screening cutoff) and 44 s (4 k-points, 2,132 bands, 260 eV screening cutoff) on 16 vCPUs (AMD EPYC).", "r²SCAN single point with band energies (19 atoms, 54 k-points, bands at 6 k-points): 9 s on 4 vCPUs (AMD EPYC).", "r²SCAN+SOC single point with band energies (19 atoms, 54 k-points, with a search for the band edges over many further k-points): 15 s on 16 vCPUs (AMD EPYC).", "Together these used 33 vCPU-minutes."]}}